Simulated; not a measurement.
{"formula": "Mo4Al17", "space_group": "C2/c", "property": "orbital make-up of the electronic states", "method": {"name": "r²SCAN, with Löwdin's projections of the states", "program": "our DFT code", "known_error": "In our tests on 61 crystals, our DFT code and VASP agreed within 0.05 eV on a centre and 1 point on a share nine times in ten, but another choice of orbitals often changes a share by 10 to 60% of itself, and typically moves a centre by 0.1 eV, or by 0.3 for an early metal's d and 0.7 for a metal's p."}, "notes": ["Our DFT code projects the states on free atoms' orbitals, made orthogonal by Löwdin's method, and our own script averages over energy, so counts and shares are approximate.", "A shell's centre is the mean energy of the middle 80% of its filled states, over all its element's atoms, and its marks are the means around their 10% and 90% points. Its count includes its share of the bonds, so a formally empty shell has one too.", "Energies are from the Fermi level, and states are counted down to −17 eV. A shell may have gaps between its marks, so its centre is a mean and needn't be a level. Weight in a distant band can pull a mark far out, and the centre too.", "Densities of states are of both spins, and are converged to about 5%, except beside narrow peaks and in dips. Those at the Fermi level are averaged over about 0.1 eV, so beside a steep edge they take in its tail.", "The rest of the states lies in shells that aren't named, such as most elements' outer s, or in no orbital, as between the atoms. Most metals' empty p shells aren't projected on, so their neighbours' counts and shares take in part of that weight."], "values": {"filled_shells": {"Mo 4d": {"electrons_per_atom": 5.8, "centre_eV": -2.04, "lower_mark_eV": -5.0, "upper_mark_eV": -0.6}, "Al 3p": {"electrons_per_atom": 2.1, "centre_eV": -4.11, "lower_mark_eV": -8.4, "upper_mark_eV": -1.1}}, "states_at_the_fermi_level_per_eV_per_atom": 0.24, "mean_states_per_eV_per_atom_in_ranges_from_the_fermi_level": {"−1.5 to 0 eV": 0.55, "−0.3 to 0 eV": 0.29, "0 to 0.3 eV": 0.14, "0 to 1.5 eV": 0.26}, "shares_at_the_fermi_level_percent": {"Mo 4d": 55, "Al 3p": 34, "the rest": 12}, "states_at_the_fermi_level_per_eV_per_atom_of_its_element": {"Mo 4d": 0.69, "Al 3p": 0.1}}, "structure": {"cell": {"a": 9.145, "b": 4.898, "c": 28.684, "beta": 96.62}, "sites": [["Mo", "8f", 0.1131, 0.1416, 0.4595], ["Mo", "8f", 0.2047, 0.3425, 0.8204], ["Al", "4e", 0, 0.8155, 0.25], ["Al", "8f", 0.0313, 0.3288, 0.2009], ["Al", "8f", 0.0598, 0.1701, 0.6555], ["Al", "8f", 0.0961, 0.3179, 0.1058], ["Al", "8f", 0.1238, 0.1637, 0.5542], ["Al", "8f", 0.1268, 0.3607, 0.0071], ["Al", "8f", 0.1345, 0.345, 0.9141], ["Al", "8f", 0.1835, 0.1633, 0.3697], ["Al", "8f", 0.227, 0.1588, 0.273]], "relaxed_in": "r²SCAN", "starting_structure": "a calculated one from the Materials Project"}, "ground_state": {"method": "r²SCAN", "program": "our DFT code", "energy_above_hull_meV_per_atom": 9, "magnetic_order": "none"}, "notes_on_the_results": {"notes": ["Within 1.5 eV of the Fermi level the density of states, per eV and atom and averaged over about 0.1 eV, is highest (0.96) at −1.20 eV. It stays above half of that from −2.78 to −0.73 eV, which reaches beyond those 1.5 eV. Within 1.5 eV of the Fermi level it is lowest (0.10) at +0.25 eV."]}, "run_times": {"this_property": ["Our DFT code, r²SCAN single point with density of states (42 atoms, 8×8×8 k-mesh, 15×15×15 k-mesh for the density of states): 11 min on 16 vCPUs (AMD EPYC)."]}}